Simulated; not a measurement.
{"formula": "MgSn(SO4)2", "space_group": "C2/m", "property": "spin–orbit splittings at the band edges", "method": {"name": "r²SCAN with spin–orbit coupling", "program": "dft", "known_error": "In our tests on 11 semiconductors with no atom heavier than tellurium, r²SCAN's split-off energies were typically 5% under the measured ones (in Carrier and Wei, arXiv:cond-mat/0403409), while its gaps are usually too narrow, and its spin splittings have had only one test against measurement (Sakano et al., arXiv:1205.3005)."}, "notes": ["The bands, and so the gap, were made self-consistent with spin–orbit coupling, with no atom moved.", "The crystal has an inversion, which with time reversal keeps every level twofold, so no band's spins are split.", "Coordinates of k are in the reciprocal axes of the conventional cell.", "The remaining notes are on the crystal's structure and ground state.", "The gap in r²SCAN is typically 20 to 30% too narrow, by our tests."], "values": {"r²SCAN_gap_without_the_coupling_eV": 4.55, "r²SCAN_gap_with_the_coupling_eV": 4.48, "valence_top_at": "near k = (0, 0.42, 0.5)", "conduction_bottom_at": "zone-boundary point k = (0.5, 0.5, 0)", "valence_spin_splitting_meV": 0, "valence_spin_splitting_coefficient_α_eV_Å": 0, "conduction_spin_splitting_meV": 0, "conduction_spin_splitting_coefficient_α_eV_Å": 0}, "structure": {"cell": {"a": 8.174, "b": 5.226, "c": 7.344, "beta": 92.96}, "sites": [["Mg", "2a", 0, 0, 0], ["Sn", "2c", 0, 0, 0.5], ["S", "4i", 0.3643, 0, 0.223], ["O", "4i", 0.2382, 0, 0.0764], ["O", "4i", 0.2991, 0, 0.4071], ["O", "8j", 0.0307, 0.2678, 0.7925]], "relaxed_in": "r²SCAN", "starting_structure": "a calculated one from the Alexandria database"}, "ground_state": {"method": "r²SCAN", "program": "dft", "energy_above_hull_meV_per_atom": 51, "magnetic_order": "none"}, "notes_on_the_results": {"notes": ["Without the coupling, neither edge is a threefold level that lies clear of the other bands, so no split-off energy is given."]}, "run_times": {"this_property": ["r²SCAN+SOC single point with band energies (12 atoms, 63 k-points, with a search for the band edges over many further k-points): 14 s on 16 vCPUs (AMD EPYC)."]}}